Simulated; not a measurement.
{"formula": "MnGe2F6", "space_group": "P2_1/c", "property": "magnetic ordering temperature, exchange couplings and magnons", "method": {"name": "r²SCAN+U (U = 1.7 eV on Mn) fit to collinear orders' energies, with a classical Monte Carlo", "program": "The DFT code and UppASD 6.0.2", "known_error": "On oxides and fluorides with a U it was mostly too low, and came within a quarter of the measured ordering temperature for 7 of 9 in our first test but only 1 of 11 in a second, where it gave 0.1 to 2 times the measured one, and it was far too high for a ferromagnetic iodide."}, "notes": ["These values belong to the calculated collinear order, which may well not be the real one, and another order would have others.", "The couplings are from the energies of collinear orders, with the relaxed crystal held. 13 runs were made, in cells of up to 36 atoms. The k-meshes have 16 to 36 points.", "The magnons are from linear spin-wave theory without anisotropy.", "The Curie–Weiss temperature is much rougher than an ordering temperature, and can have the wrong sign where couplings compete.", "A coupling's neighbours are the number of such pairs that an atom of its first site has, on average.", "With the same couplings, quantum spins S would have mean-field and Curie–Weiss temperatures (S + 1)/S times as large as these classical ones.", "With a U the couplings and magnons may still be too strong. Classical spins order too low, which can hide that in the temperature.", "The remaining notes are on the crystal's structure and ground state.", "In our tests on five chlorides and bromides, the gap in r²SCAN with a U was up to 1.5 eV too narrow. We have tested no fluoride, whose gap may be several eV too narrow.", "r²SCAN+U can choose the wrong magnetic order, or give one to a crystal that really has none."], "caution": "The crystal's structure or ground state is in some doubt; see the notes after the results.", "structure": {"cell": {"a": 5.07, "b": 5.927, "c": 10.871, "beta": 114.17}, "sites": [["Mn", "2a", 0, 0, 0], ["Ge", "4e", 0.3469, 0.1218, 0.3456], ["F", "4e", 0.2415, 0.2132, 0.1667], ["F", "4e", 0.2378, 0.096, 0.887], ["F", "4e", 0.2825, 0.7626, 0.6087]], "relaxed_in": "r²SCAN+U (U = 1.7 eV on Mn)", "starting_structure": "a guess, made by putting other elements into another crystal's structure, and relaxing or resizing it with learned potentials"}, "values": {"neel_temperature_K": 2.3, "mean_field_temperature_K": 2.9, "curie_weiss_temperature_K": -1.6, "model_keeps_the_order": true, "magnon_bandwidth_meV": 0.36, "fastest_magnon_speed_km_per_s": 0.18, "slowest_magnon_speed_km_per_s": 0.11, "mean_spins_with_what_they_induce_μB": {"Mn": 5.0}, "chief_couplings": [{"pair": "Mn–Mn", "distance_Å": 5.07, "neighbours": 2, "spins": "parallel", "J_meV": 0.07}, {"pair": "Mn–Mn", "distance_Å": 5.93, "neighbours": 2, "spins": "parallel", "J_meV": 0.01}, {"pair": "Mn–Mn", "distance_Å": 6.19, "neighbours": 4, "spins": "opposed", "J_meV": -0.09}, {"pair": "Mn–Mn", "distance_Å": 6.44, "neighbours": 4, "spins": "opposed", "J_meV": -0.05}, {"pair": "Mn–Mn", "distance_Å": 7.8, "neighbours": 2, "spins": "parallel", "J_meV": 0.01}]}, "ground_state": {"method": "r²SCAN+U", "program": "dft", "energy_above_hull_meV_per_atom": 44, "magnetic_order": "antiferromagnetic"}, "notes_on_the_results": {"notes": ["They are fitted to E = −Σ J e·e over pairs of unit vectors, so a positive J favours parallel spins. There are 5 couplings, out to 7.8 Å, which take in those of longer bonds. The fit misses the energies by 0.00 meV per spin, where those energies span 0.58 meV per spin.", "All of one atom's couplings add up to: Mn +0.76 meV. In such a sum each counts as positive where it favours this order. In the model, parallel spins lie 0.58 meV per spin above this order, with the structure held.", "In the model this order is stable against every small turn, so no spiral, canting or other order lies lower.", "The remaining notes are on the crystal's structure and ground state.", "The crystal's relaxation moved far from the starting structure."]}, "run_times": {"this_property": ["r²SCAN+U single point, 12 runs (spin-polarised): from 8 s (18 atoms, 36 k-points) to 24 s (36 atoms, 20 k-points) on 16 vCPUs (AMD EPYC), summing to 2.8 min.", "r²SCAN+U single point (18 atoms, 36 k-points, spin-polarised): 18 s on 4 vCPUs (AMD EPYC).", "UppASD, classical Heisenberg Monte Carlo temperature scan with the model's ground state and spin waves (2 spins and 14 couplings per cell, supercells of some thousands of spins): 21 s on 16 vCPUs (AMD EPYC).", "Together these used 51 vCPU-minutes."]}}